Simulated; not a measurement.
{"formula": "V2Rh3Pt3", "space_group": "Pm", "property": "magnetocrystalline anisotropy and orbital moments", "method": {"name": "r²SCAN with spin–orbit coupling, in the projected form, by second variation, summed by tetrahedra, without the spins' canting", "program": "dft", "known_error": "On 20 ferromagnetic metals in our tests, given their measured structures and orders, it had the measured easy direction for 16 and the anisotropy constant within a factor of two for 10, but another order can reverse its sign. r²SCAN has no unique form for spins that can tilt. On 60 random magnets with small cells, in the DFT code but with smearing, older PAW data and coarser k-meshes, the spin–orbit part in its multicollinear form, which we trust less, differed from the projected form's by a median of 21%, and had the other sign for 6."}, "notes": ["With so heavy an element, second variation can be a third off a self-consistent result.", "The anisotropy is for 0 K, and includes the dipolar energy. We haven't tested the orbital moments against measurements."], "caution": "The crystal's structure or ground state is in some doubt; see the notes after the results.", "values": {"anisotropy_constant_MJ_per_m3": 0.42, "anisotropy_energy_meV_per_magnetic_atom": 0.073, "easy_axis": "[0.73 0 1]", "hard_axis": "[1 0 −0.36]", "direction_is_clear_of_the_k_point_error": true, "orbital_moments_μB": {"spins along [0.73 0 1]": {"V1": 0.015, "V2": 0.005, "Rh1": 0.019, "Rh2": 0.011, "Rh3": 0.018, "Pt1": 0.032, "Pt2": 0.032, "Pt3": 0.038}, "spins along b": {"V1": 0.0, "V2": 0.004, "Rh1": 0.02, "Rh2": 0.018, "Rh3": 0.017, "Pt1": 0.033, "Pt2": 0.035, "Pt3": 0.037}}}, "structure": {"cell": {"a": 5.438, "b": 4.348, "c": 5.46, "beta": 119.63}, "sites": [["V", "1a", 0, 0, 0], ["V", "1b", 0.3322, 0.5, 0.6805], ["Rh", "1a", 0.0037, 0, 0.5118], ["Rh", "1a", 0.5004, 0, 1.0032], ["Rh", "1b", 0.8395, 0.5, 0.6785], ["Pt", "1a", 0.502, 0, 0.5132], ["Pt", "1b", 0.3309, 0.5, 0.1728], ["Pt", "1b", 0.8374, 0.5, 0.1767]], "relaxed_in": "r²SCAN", "starting_structure": "a calculated one from the Open Quantum Materials Database"}, "ground_state": {"method": "r²SCAN", "program": "dft", "energy_above_hull_meV_per_atom": 1, "magnetic_order": "ferrimagnetic", "kind_of_order_is_decided_in_this_method": false}, "notes_on_the_results": {"notes": ["In the calculated order, spins are opposed in all of the Rh3–V1 pairs at 2.66 Å and in all of the Rh1–V2 pairs at 2.67 Å. An element's sites are numbered as they come in the structure. The real crystal's pattern can be another.", "Spin–orbit coupling is added to the collinear state by second variation. In r²SCAN the spin moments within atomic spheres are V1 −0.65, V2 −0.55, Rh1 0.36, Rh2 0.32, Rh3 0.36, Pt1 0.14, Pt2 0.13, Pt3 0.15 μB. The magnetic atoms are taken to be those of V1, V2, Rh1 and Rh3.", "The easiest direction is [0.73 0 1]. Spins along b cost 0.073 meV per magnetic atom more, and along [1 0 −0.36], the hardest, 0.234. The barrier between the first two is K = 0.42 MJ/m³, to within about 0.10 from the k-points and how they are summed.", "In meV per magnetic atom, the energy along b less that along [0.73 0 1] is made of +0.083 from spin–orbit coupling in second variation with smearing, −0.010 from removing the smearing and +0.000 from the dipolar fields between the atoms (without a sample's shape). Half the change in each element's spin–orbit energy is V +0.008, Rh +0.059, Pt −0.011. That splits what two elements cause together equally between them, and would add up to the first part if second order were exact.", "Orbital moments are means over a site's atoms, projected on orthogonalised (Löwdin) atomic orbitals, in second variation, and positive where parallel to the atom's spin.", "The dipolar part is summed over the spin density of the run without spin–orbit coupling. It leaves out each atom's field on itself, taking an atom to be all the points that lie nearest to it.", "In its projected form, r²SCAN sees the spin density only along the direction that is being tested, so a tilt of the spins away from that direction has no exchange field. Symmetry lets the spins cant when they lie along some of these directions. The projected form leaves out the energy of that canting, which can exceed the whole anisotropy, and reverse its sign.", "The finest k-mesh has 11,907 points. The directions' energies are summed on it by tetrahedra, which have no smearing but converge more slowly with the k-mesh. The density, the spin and orbital moments and the elements' shares have a Gaussian smearing of 0.1 eV. The PAW data and the cutoff, of 627 eV, are the defaults of the DFT code.", "The remaining notes are on the crystal's structure and ground state.", "DFT often gives a metal weak moments that the real one lacks, so this one's may not be real."]}, "run_times": {"this_property": ["r²SCAN single point (8 atoms, 441 k-points, spin-polarised): 64 s on 8 vCPUs (Intel Xeon).", "NumPy and SciPy, dipolar sum over the spin density: 4 s on 8 vCPUs (Intel Xeon).", "r²SCAN single point with force-theorem magnetic anisotropy, continued from the converged state, 2 runs (8 atoms, 441 k-points, spin-polarised): 8.9 min (3,528-point k-mesh for the non-self-consistent bands) and 24 min (11,907-point k-mesh for the non-self-consistent bands) on 8 vCPUs (Intel Xeon).", "Together these used 4.5 vCPU-hours."]}}